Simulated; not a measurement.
{"formula": "V4SnSiC2", "space_group": "P-6m2", "property": "optical response and colour of a metal", "method": {"name": "r²SCAN", "program": "dft", "known_error": "In our tests on 21 metals, its reflectance near 633 nm missed the measured one by 4 percentage points in the median, but by 19 to 28 in copper, TiN and AuAl₂, and in an earlier test by 38 in VN."}, "notes": ["The spectrum is that of independent particles, without local fields or spin–orbit coupling. The free electrons' damping isn't calculated, but taken as 0.1 eV. The transitions between bands are smeared by 0.1 eV, and their lifetimes, which would smooth peaks and dips, are left out.", "A reflectance is a flat surface's at normal incidence, and the colour is that of its mirror reflection in daylight. They and ε are means over polarisations. The film is free-standing and has that mean ε, and the sunlight is AM1.5G. The sphere is far smaller than the wavelength, and a value for a range is a mean over photon energy.", "These are the figures of the magnetic order that is given, and can change much with that order. The plasma energy and colour can be far off if the moments are false.", "The lowest plasmon is taken as the first energy at which ε₁ rises through zero with an ε₂ under 2, or under 5 if that zero is sharp. The strongest peak of energy loss can lie far higher. Over 8 eV ε₁ often grazes zero, so the plasmon can be many eV wide, and another zero could have counted. Its energy hasn't been tested against measurement.", "The remaining notes are on the crystal's structure and ground state.", "r²SCAN puts grey tin, the reference for Sn, about 0.1 eV per atom too far below white tin, the metal (against the real difference in Mehl et al., arXiv:2010.07168). So a metal's formation energy can be about 0.1 eV too high for each Sn atom, as our fit to measured intermetallics also finds, with a wide scatter. That changes its energy above the hull only where elemental Sn is a competing phase."], "caution": "The crystal's structure or ground state is in some doubt; see the notes after the results.", "values": {"unscreened_plasma_energy_of_free_electrons_eV": 3.43, "least_unscreened_plasma_energy_over_polarisations_eV": 2.2, "polarisation_of_plasmon_and_onset": "across c", "lowest_plasmon_eV": 17.71, "interband_onset_eV": null, "reflectance_percent": {"450 nm": 45, "550 nm": 51, "633 nm": 51, "650 nm": 51}, "permittivity_at_633_nm": {"ε1": 3.4, "ε2": 19}, "interband_ε2": {"0.5 eV": 64, "0.75 eV": 52, "1 eV": 39, "1.25 eV": 33, "1.5 eV": 24, "2 eV": 19, "3 eV": 14, "5 eV": 14}, "colour_CIELAB": {"L*": 76, "a*": 1, "b*": 6, "C*": 6}, "sunlight_absorbed_by_an_opaque_piece_percent": 45, "daylight_through_a_10_nm_film_percent": 26, "width_of_hyperbolic_range_eV": 0.0, "absorption_of_a_small_sphere_in_water_um2_per_um3": {"400 to 700 nm": 14, "700 to 1350 nm": 5.3}, "mean_interband_ε2_from_800_to_2500_nm": 41}, "structure": {"cell": {"a": 3.028, "c": 12.378}, "sites": [["V", "2g", 0, 0, 0.3528], ["V", "2h", "1/3", "2/3", 0.1816], ["Sn", "1a", 0, 0, 0], ["Si", "1d", "1/3", "2/3", 0.5], ["C", "2i", "2/3", "1/3", 0.2647]], "relaxed_in": "r²SCAN", "starting_structure": "a calculated one from the Open Quantum Materials Database"}, "ground_state": {"method": "r²SCAN", "program": "dft", "energy_above_hull_meV_per_atom": 117, "magnetic_order": "ferromagnetic", "kind_of_order_is_decided_in_this_method": false}, "notes_on_the_results": {"notes": ["The free electrons' plasma energy is 3.43 eV (3.9 across c and 2.2 along c). The plasmon is given for light polarised across c, where the crystal conducts best. That polarisation's ε₁ first rises through zero at 0.60 eV, but with an ε₂ of 49 that is too damped to count as a plasmon. The lowest zero that is sharp, or has little loss, is the plasmon at 17.71 eV.", "Up to 8 eV, the mean ε₂ of the transitions between bands has a local peak of 17 at 4.1 eV. For light polarised across c, the ε₂ of the transitions between bands is already over 1 at 0.3 eV, the lowest energy that is looked at, so no onset is given. A clear window, in which it stays under 1 just above the plasmon, is looked for only where the plasmon lies under 5 eV.", "At 633 nm, by axis, ε is 8.3 + 17i across c and −6.4 + 22i along c. Depending on the polarisation, it reflects 46% across c and 61% along c, a contrast of 15 points.", "The absorption of a small sphere of it in water has no strong, clear peak between 0.5 and 5 eV, but rises to 34 μm² per μm³ by 5 eV. The sphere's plasmon needs ε₁ near −3.5 and a small ε₂.", "From 1.54 eV to 2.48 eV, ε₁ is negative for one polarisation and positive for another, and that is the widest of several such stretches. But to count as hyperbolic it has to be larger in size than ε₂ in both, and no such range is 0.05 eV wide. Within that stretch it comes nearest at 2.08 eV, where ε is 7.5 + 19i across c and −7.9 + 19i along c.", "The remaining notes are on the crystal's structure and ground state.", "The magnetic order is undecided, since the lowest states are too close to rank with confidence. DFT often gives a metal weak moments that the real one lacks, so this one's may not be real."]}, "run_times": {"this_property": ["r²SCAN single point with independent-particle optics (8 atoms, 1,024 k-points, 93 bands, k·p interpolation between the k-points, spin-polarised): 3.5 min on 4 vCPUs (Intel Xeon)."]}}